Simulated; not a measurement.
{"formula": "Sr2Co2O5", "space_group": "Cc", "property": "relaxed structure and ground state", "method": {"name": "r²SCAN", "program": "dft", "in_general": "The crystal is relaxed with density functional theory in a plane-wave PAW code, using r²SCAN, a meta-GGA functional, with spin. DFT starts from a learned potential's guess (PET-MAD or PET-OMat) where that lies near the starting structure, and from the starting structure too where the guess goes far. A few collinear magnetic orders are tried wherever a moment survives, and the relaxation keeps the starting symmetry unless such an order lowers it. All this is at 0 K, for perfectly ordered crystals, without zero-point energy, spin–orbit coupling, a Hubbard U or long-range dispersion forces."}, "values": {"volume_Å3_per_atom": 13.3, "density_g_per_cm3": 5.17, "formation_energy_eV_per_atom": -2.104, "cohesive_energy_eV_per_atom": 5.13, "band_gap_eV": 0.63, "least_direct_gap_eV": 0.63, "magnetic_order": "antiferromagnetic", "net_spin_moment_μB_per_formula_unit": 0.0, "largest_atomic_spin_moment_μB": 2.69}, "structure": {"cell": {"a": 16.632, "b": 5.581, "c": 5.452, "beta": 108.83}, "sites": [["Sr", "4a", 0, 0.2387, 0], ["Sr", "4a", 0.2233, 0.259, 0.2214], ["Co", "4a", 0.1176, 0.2525, 0.6209], ["Co", "4a", 0.3606, 0.1919, 0.8297], ["O", "4a", 0.1053, 0.482, 0.369], ["O", "4a", 0.1184, 0.0133, 0.8527], ["O", "4a", 0.2507, 0.2918, 0.7627], ["O", "4a", 0.3604, 0.111, 0.491], ["O", "4a", 0.4668, 0.298, 0.9841]], "relaxed_in": "r²SCAN", "starting_structure": "a measured one from the Crystallography Open Database", "before_relaxation": {"space_group": "Ima2", "cell": {"a": 15.778, "b": 5.574, "c": 5.47}, "sites": [["Sr", "8c", 0.1116, 0.0102, 0], ["Co", "4a", 0, 0, 0.496], ["Co", "4b", 0.25, 0.563, 0.02], ["O", "4b", 0.25, 0.6284, 0.372], ["O", "8c", 0.0055, 0.7456, 0.249], ["O", "8c", 0.1425, 0.0376, 0.504]]}}, "measured": ["Measured at an unlisted temperature, in space group Ima2: a = 15.778 Å, b = 5.574 Å and c = 5.470 Å (Solid State Sciences 10, 1924, 2008; COD 1528661). The relaxed volume is 0.4% smaller. The relaxed crystal is less symmetric than the measured one: its cell's shape differs by strains of up to 0.4%, and its atoms are displaced by up to 0.15 Å."], "notes_on_the_results": {"notes": ["Relaxed Sr₂Co₂O₅: space group Cc, 18 atoms in the primitive cell, 13.30 Å³ per atom, 5.17 g/cm³", "The crystal began in space group Ima2 with 18 atoms in the primitive cell, and lost some of that symmetry.", "Neighbours: Sr1 and Sr2 have 9 O at 2.42 to 3.17 Å [1 more O at 3.59 to 3.64 Å]. Co1 has 6 O (5 at 1.84 to 2.11 and 1 at 2.39 Å) [CoO₆ octahedron, uneven bonds, angles 84 to 95°]. Co2 has 4 O at 1.79 to 1.91 Å [CoO₄, with angles of 101 to 140°]. O1 has 2 Co at 1.84 and 2.06 Å (168° apart) and 4 Sr at 2.59 to 2.68 Å. O2 has 2 Co at 1.84 and 2.09 Å (179° apart) and 4 Sr (1 at 2.58, 1 at 2.59 and 2 at 2.67 Å). O3 has 2 Co at 1.83 and 2.11 Å (155° apart) and 4 Sr at 2.54 to 3.10 Å. O4 has 2 Co at 1.90 and 1.91 Å (131° apart) and 2 Sr at 2.42 and 2.45 Å. O5 has 2 Co at 1.79 and 2.39 Å and 4 Sr at 2.52 to 3.17 Å. The shortest Sr–Co distance is 3.18 Å, Co–Co 3.47 Å and Sr–Sr 3.52 Å.", "Formation energy: −2.104 eV per atom, from fcc Sr (space group Fm-3m, ferromagnetic in r²SCAN, unlike the real metal; the moments lower it by about 8 meV per atom), ferromagnetic fcc Co (space group Fm-3m, lower in r²SCAN than its usual form) and O₂ molecules.", "Magnetism: antiferromagnetic, with no net moment. Spins are opposed in all of the Co2–Co2 pairs at 3.47 Å and in all of the Co1–Co2 pairs at 3.84 Å. The spins form (001) layers 1.1 to 1.5 Å apart, two up and two down. The pairs that O bridges at over 140° are Co–O–Co at 3.84 to 3.92 Å (155 to 179°), all opposed; and Co–O–Co at 4.06 Å (152°), all parallel. The moments within atomic spheres, whose radii are about 0.4 of each atom's shortest bond and so grow with it, are Co1 ±2.69, Co2 ±2.61, O2 ±0.16, O1 ±0.14, O3 ±0.13, O5 ±0.30 μB.", "This is the lowest state found from 17 collinear starts. On one structure close to the final one, rougher runs with fewer k-points give the states these energies in meV per Co, by the share of Co–Co pairs that are opposed: all at 3.47 Å, all at 3.90 Å and all at 3.95 Å, −101; none at 3.47 Å, none at 3.90 Å and all at 3.95 Å, −67; this order (all at 3.47 Å, all at 3.90 Å and half at 3.95 Å), −65; half at 3.47 Å, half at 3.90 Å and all at 3.95 Å, −56; parallel, 0. With each relaxed and with the full k-points, this state lies 90 meV per Co below parallel spins. The order that is lowest in the list ends 21 meV per Co above this one. The list leaves out further states, from −20 up. In the list, the states at −67, −56 and 0 are metals.", "Band gap (r²SCAN): 0.63 eV, direct, at a point near k = (1.01, 0.32, −0.23). The valence bands are as high at the zone-boundary point k = (0.5, 0.5, 0), to within 0.01 eV. Here k is in the reciprocal axes of the conventional cell."]}, "run_times": {"this_calculation": ["r²SCAN single point, 4 runs (18 atoms): from 28 s (120 k-points, light settings) to 60 s (72 k-points, spin-polarised, light settings) on 4 vCPUs, summing to 3.1 min.", "r²SCAN single point, 22 runs (spin-polarised): from 12 s (18 atoms, 128 k-points, light settings) to 2.0 min (18 atoms, 120 k-points, light settings) on 16 vCPUs, summing to 14 min.", "r²SCAN relaxation, 4 runs (spin-polarised): from 22 s (18 atoms, 147 k-points, 5 steps) to 96 s (18 atoms, 120 k-points, 7 steps) on 16 vCPUs, summing to 3.7 min.", "r²SCAN single point with band energies, 3 runs (18 atoms, 147 k-points, spin-polarised): from 40 s (bands at 106 k-points) to 67 s (bands at 278 k-points) on 16 vCPUs, summing to 2.7 min.", "Together these used 5.7 vCPU-hours."]}}